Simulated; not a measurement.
{"formula": "Cs2TlAgBr6", "space_group": "Fm-3m", "property": "relaxed structure and ground state", "method": {"name": "rev-vdW-DF2", "program": "VASP 6.6.1", "in_general": "The crystal is relaxed with density functional theory in VASP, a plane-wave PAW code, using rev-vdW-DF2, a nonlocal van der Waals functional, with spin. DFT starts from a learned potential's guess (PET-MAD or PET-OMat) where that lies near the starting structure, and from the starting structure too where the guess goes far. A few collinear magnetic orders are tried wherever a moment survives, and the relaxation keeps the starting symmetry unless such an order lowers it. All this is at 0 K, for perfectly ordered crystals, without zero-point energy, spin–orbit coupling or a Hubbard U. VASP gives the energies, forces and stresses, and our own optimiser moves the atoms and the cell, with the stress corrected for the finite cutoff."}, "structure": {"cell": {"a": 11.121}, "sites": [["Cs", "8c", 0.25, 0.25, 0.25], ["Tl", "4a", 0, 0, 0], ["Ag", "4b", 0.5, 0.5, 0.5], ["Br", "24e", 0.2539, 0, 0]], "relaxed_in": "rev-vdW-DF2", "starting_structure": "a calculated one from the Materials Project", "before_relaxation": {"space_group": "Fm-3m", "cell": {"a": 11.148}, "sites": [["Cs", "8c", 0.25, 0.25, 0.25], ["Tl", "4a", 0, 0, 0], ["Ag", "4b", 0.5, 0.5, 0.5], ["Br", "24e", 0.2515, 0, 0]]}}, "values": {"volume_Å3_per_atom": 34.39, "density_g_per_cm3": 5.11, "formation_energy_eV_per_atom": -1.063, "band_gap_eV": 0.0, "magnetic_order": "none"}, "notes_on_the_results": {"notes": ["Relaxed Cs₂TlAgBr₆: space group Fm-3m, 10 atoms in the primitive cell, 34.39 Å³ per atom, 5.11 g/cm³", "Neighbours: Cs has 12 Br at 3.93 Å [CsBr₁₂ cuboctahedron]. Tl has 6 Br at 2.82 Å [TlBr₆ octahedron]. Ag has 6 Br at 2.74 Å [AgBr₆ octahedron]. Br has 1 Ag at 2.74 Å, 1 Tl at 2.82 Å (Ag–Br–Tl 180°) and 4 Cs at 3.93 Å.", "Formation energy: −1.063 eV per atom, from bcc Cs (space group Im-3m), hcp Tl (space group P6_3/mmc), fcc Ag (space group Fm-3m) and solid Br₂ (space group Cmce).", "Magnetism: no moments. No lower state came from starting with parallel spins.", "Band gap (rev-vdW-DF2): none, as the valence and conduction bands overlap, by at least 0.30 eV. The density of states at the Fermi level, averaged over about 0.1 eV, is 0.24 per eV per atom."]}, "run_times": {"this_calculation": ["VASP, rev-vdW-DF2 single point, 4 runs (10 atoms): from 41 s (4×4×4 k-mesh, light settings) to 67 s (5×5×5 k-mesh) on 16 vCPUs, summing to 3.4 min.", "The learned potential PET-OMat, finite-difference Hessian to precondition DFT's relaxation, 2 runs (10 atoms): 9 to 11 s each on 4 vCPUs (AMD EPYC).", "VASP, rev-vdW-DF2 relaxation, 2 runs (10 atoms): 2.4 min (5×5×5 k-mesh, 3 steps) and 3.0 min (4×4×4 k-mesh, 4 steps) on 16 vCPUs (Intel Xeon).", "VASP, rev-vdW-DF2 single point with band energies (10 atoms, 5×5×5 k-mesh, bands at 119 k-points): 3.2 min on 16 vCPUs (Intel Xeon).", "Together these used 3.2 vCPU-hours."]}}